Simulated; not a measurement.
{"formula": "RbPSe6", "space_group": "Pca2_1", "property": "relaxed structure and ground state", "method": {"name": "HSEsol", "program": "dft", "in_general": "The crystal is relaxed with density functional theory in a plane-wave PAW code, using HSEsol, a hybrid of PBEsol with a quarter of exact exchange at short range, with spin. DFT starts from a learned potential's guess (PET-MAD or PET-OMat) where that lies near the starting structure, and from the starting structure too where the guess goes far. A few collinear magnetic orders are tried wherever a moment survives, and the relaxation keeps the starting symmetry unless such an order lowers it. All this is at 0 K, for perfectly ordered crystals, without zero-point energy, spin–orbit coupling, a Hubbard U or long-range dispersion forces. Here r²SCAN relaxes each crystal first and searches its magnetic orders. HSEsol then relaxes it again on a coarser k-mesh, and its energy is corrected to the usual mesh by the change that r²SCAN shows between the two. In HSE06, where we tested it, that leaves an error of about 2 meV per atom in an insulator, and up to 20 in a metal. Where both functionals give a crystal no moments and a gap of over 0.15 eV, and r²SCAN shows that the coarser mesh displaces its structure, that is corrected in the same way.", "caveats": ["HSEsol keeps HSE06's screening length, which HSE06's authors chose partly by its agreement with 13 solids' measured band gaps, and this crystal may have been among them."]}, "values": {"volume_Å3_per_atom": 28.77, "density_g_per_cm3": 4.26, "formation_energy_eV_per_atom": -0.401, "band_gap_eV": 2.76, "least_direct_gap_eV": 2.79, "magnetic_order": "none"}, "structure": {"cell": {"a": 11.798, "b": 6.855, "c": 11.381}, "sites": [["Rb", "4a", 0.1298, 0.1863, 0], ["P", "4a", 0.1659, 0.7785, 0.3107], ["Se", "4a", 0.0846, 0.6808, 0.1385], ["Se", "4a", 0.103, 0.256, 0.6902], ["Se", "4a", 0.1245, 0.0795, 0.3406], ["Se", "4a", 0.1308, 0.9385, 0.6101], ["Se", "4a", 0.1381, 0.5721, 0.45], ["Se", "4a", 0.1478, 0.7421, 0.7783]], "relaxed_in": "HSEsol", "starting_structure": "a measured one from the Crystallography Open Database", "before_relaxation": {"space_group": "Pca2_1", "cell": {"a": 11.776, "b": 6.858, "c": 11.46}, "sites": [["Rb", "4a", 0.1322, 0.19, 0], ["P", "4a", 0.166, 0.7753, 0.3067], ["Se", "4a", 0.0851, 0.679, 0.1334], ["Se", "4a", 0.103, 0.256, 0.6888], ["Se", "4a", 0.126, 0.0779, 0.3351], ["Se", "4a", 0.1291, 0.9362, 0.6114], ["Se", "4a", 0.1344, 0.5654, 0.4426], ["Se", "4a", 0.1461, 0.7378, 0.7781]]}}, "measured": ["Measured at an unlisted temperature: a = 11.776 Å, b = 6.858 Å and c = 11.460 Å (Chung et al., Inorganic Chemistry, 2004; COD 4310931). The relaxed volume is 0.6% smaller. In the measured cell, the relaxed fractional coordinates put every atom within 0.09 Å of its measured place."], "notes_on_the_results": {"notes": ["Relaxed RbPSe₆: space group Pca2_1, 32 atoms in the primitive cell, 28.77 Å³ per atom, 4.26 g/cm³", "Neighbours: Rb has 12 Se at 3.43 to 3.96 Å [3 more Se at 4.57 to 4.63 Å]. P has 4 Se (2 at 2.15, 1 at 2.24 and 1 at 2.28 Å). Se1 has 1 P at 2.28 Å, 1 Se at 2.33 Å (P–Se–Se 97°) and 2 Rb at 3.78 and 3.84 Å. Se2 and Se4 have 2 Se at 2.33 to 2.38 Å (102 to 103° apart) and 2 Rb at 3.43 to 3.85 Å. Se3 has 1 P at 2.15 Å and 3 Rb (1 at 3.50 and 2 at 3.95 Å). Se5 has 1 P at 2.15 Å and 2 Rb at 3.61 and 3.85 Å. Se6 has 1 P at 2.24 Å, 1 Se at 2.35 Å (P–Se–Se 99°) and 1 Rb at 3.96 Å. The shortest Rb–P distance is 4.11 Å.", "Formation energy: −0.401 eV per atom, from bcc Rb (space group Im-3m), black P (space group Cmce; measured enthalpies usually start from red P or else from white P, which lies higher) and trigonal Se (space group P3_121).", "Magnetism: no moments.", "r²SCAN had relaxed the crystal to 30.61 Å³ per atom.", "Band gap (HSEsol): 2.76 eV, indirect, from a point near k = (0.5, 0.07, 0.38) to the zone-boundary point k = (0.5, 0, 0). At their nearest, the two edges' k-points lie 0.22 Å⁻¹ apart. The least direct gap is 2.79 eV, at the zone-boundary point k = (0.5, 0, 0). On this structure r²SCAN's gap is 2.24 eV, and its least direct gap is 2.27 eV. Here k is in the reciprocal axes of the conventional cell."]}, "run_times": {"this_calculation": ["The learned potential PET-MAD, first guess at the structure, which DFT may not use (32 atoms): 13 s on 4 vCPUs (AMD EPYC).", "r²SCAN single point, 2 runs (32 atoms): 26 s (12 k-points, spin-polarised) and 28 s (54 k-points) on 16 vCPUs (AMD EPYC).", "r²SCAN single point (32 atoms, 8 k-points): 16 s on 4 vCPUs (AMD EPYC).", "r²SCAN relaxation, 2 runs (32 atoms): 38 s (54 k-points, 2 steps) and 99 s (12 k-points, 12 steps) on 16 vCPUs (AMD EPYC).", "HSEsol relaxation (32 atoms, 8 k-points, 7 steps): 16 min on 32 vCPUs (AMD EPYC).", "r²SCAN single point with band energies, 6 runs (32 atoms, 12 k-points): from 20 s to 56 s (both of those: bands at 13 k-points) on 16 vCPUs, summing to 4.2 min.", "HSEsol single point with band energies (32 atoms, 8 k-points, bands at 5 k-points): 4.4 min on 32 vCPUs (AMD EPYC).", "Together these used 13 vCPU-hours."]}}